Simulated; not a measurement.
{"formula": "YScIr2", "space_group": "P4/mmm", "property": "electric field gradients and quadrupole couplings", "method": {"name": "r²SCAN", "program": "dft", "known_error": "These runs use's own PAW data, which differ from the ground state's."}, "notes": ["The gradients are for atoms at rest. Vzz is the tensor's principal value of largest size. A coupling is the size of eQVzz/h, for the isotope's tabulated quadrupole moment Q (Stone, IAEA, INDC(NDS)-0833, 2021).", "Spin–orbit coupling is left out, which can move the gradients at and beside Ir. In our tests it moved some heavy elements' by next to nothing, and Bi's in Bi₂Se₃ by over half."], "caution": "Some of these results are doubtful; see the notes after them.", "structure": {"cell": {"a": 3.262, "c": 6.844}, "sites": [["Y", "1a", 0, 0, 0], ["Sc", "1b", 0, 0, 0.5], ["Ir", "2h", 0.5, 0.5, 0.2703]], "relaxed_in": "r²SCAN", "starting_structure": "a calculated one from the Alexandria database"}, "values": {"sites": {"Y": {"Vzz_1e21_V_per_m2": -4.3, "asymmetry": 0.0}, "Sc": {"Vzz_1e21_V_per_m2": -0.55, "asymmetry": 0.0, "isotope": "45Sc", "quadrupole_coupling_size_MHz": 2.94, "highest_NQR_line_MHz": 0.631}, "Ir": {"Vzz_1e21_V_per_m2": 7.38, "asymmetry": 0.0, "Vzz_axis": "along c", "isotope": "191Ir", "quadrupole_coupling_size_MHz": 146, "highest_NQR_line_MHz": 72.8}}}, "ground_state": {"method": "r²SCAN", "program": "dft", "energy_above_hull_meV_per_atom": 28, "magnetic_order": "none"}, "notes_on_the_results": {"notes": ["By Löwdin's projections in the DFT code, Ir's d orbitals hold 8.14 electrons, and dxy + dx²−y² − (dxz + dyz)/2 − dz² is −0.05, with z along the axis of Vzz. These counts move charge from anions to cations, so they compare only between sites with like neighbours, and to about 0.03 electron. A positive imbalance makes Vzz more positive, but uneven p orbitals, which aren't counted, often outweigh it.", "The gradient at Ir is less sure than the known error says.", "At Y and Sc, a coarser mesh of k-points may change the gradient by up to a quarter, or by 0.04 × 10²¹ V/m² where it is small."]}, "run_times": {"this_property": ["r²SCAN single point with electric field gradients (4 atoms, 13,750 k-points): 1.8 min on 4 vCPUs (Intel Xeon).", "r²SCAN single point with electric field gradients on a coarser k-mesh as a check (4 atoms, 5,184 k-points): 21 s on 4 vCPUs (Intel Xeon).", "r²SCAN single point (4 atoms, 2,800 k-points): 19 s on 4 vCPUs (AMD EPYC).", "Together these used 9.9 vCPU-minutes."]}}